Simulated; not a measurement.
{"formula": "SrPdGa2Si", "space_group": "Imm2", "property": "Bader charges", "method": {"name": "r²SCAN, with Bader's analysis of the density", "program": "our DFT code", "known_error": "In our tests on over 100 crystals, our DFT code's and VASP's mean charges of an element differed by 0.01 e in the median, and by about 0.3 e at most, in perchlorates, where our DFT code's match a calculation with all the electrons."}, "notes": ["Sites are numbered by element in the order of the structure's list, and are given only where an element's atoms differ by 0.05 e or more.", "A Bader charge is not an oxidation state: in a salt it's usually smaller, and in an alloy it also counts how the atoms share the space.", "Our own script averages the atoms' charges, and gives any maximum of the density on a bond between two like atoms of a non-metal or metalloid to those atoms.", "Electrons between the atoms, as in an electride, count as an atom's unless the density has a maximum there."], "values": {"mean_charges_e": {"Sr": 1.36, "Pd": -0.8, "Ga": -0.08, "Si": -0.41}, "charges_of_unlike_sites_e": {"Ga1": -0.18, "Ga2": 0.03}, "mean_basin_volumes_Å3": {"Sr": 18.0, "Pd": 21.8, "Ga": 18.4, "Si": 20.3}}, "structure": {"cell": {"a": 4.212, "b": 4.301, "c": 10.693}, "sites": [["Sr", "2a", 0, 0, 0], ["Pd", "2b", 0, 0.5, 0.2595], ["Ga", "2a", 0, 0, 0.6157], ["Ga", "2b", 0, 0.5, 0.7492], ["Si", "2a", 0, 0, 0.3793]], "relaxed_in": "r²SCAN", "starting_structure": "a calculated one from the Alexandria database"}, "ground_state": {"method": "r²SCAN", "program": "our DFT code", "energy_above_hull_meV_per_atom": 18, "magnetic_order": "none"}, "run_times": {"this_property": ["Our DFT code, r²SCAN single point with Bader charges (5 atoms, 864 k-points): 26 s on 4 vCPUs (AMD EPYC)."]}}